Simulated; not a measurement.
{"formula": "Au8In", "space_group": "I4/mmm", "property": "optical response and colour of a metal", "method": {"name": "r²SCAN", "program": "dft", "known_error": "In our tests on 21 metals, its reflectance near 633 nm missed the measured one by 4 percentage points in the median, but by 19 to 28 in copper, TiN and AuAl₂, and in an earlier test by 38 in VN."}, "notes": ["The spectrum is that of independent particles, without local fields or spin–orbit coupling. The free electrons' damping isn't calculated, but taken as 0.1 eV. The transitions between bands are smeared by 0.1 eV, and their lifetimes, which would smooth peaks and dips, are left out.", "A reflectance is a flat surface's at normal incidence, and the colour is that of its mirror reflection in daylight. They and ε are means over polarisations. The film is free-standing and has that mean ε, and the sunlight is AM1.5G. The sphere is far smaller than the wavelength, and a value for a range is a mean over photon energy.", "r²SCAN puts the filled d bands of Au too high, so any transitions from them begin too low, in a true metal by some tenths of an eV.", "The lowest plasmon is taken as the first energy at which ε₁ rises through zero with an ε₂ under 2, or under 5 if that zero is sharp."], "structure": {"cell": {"a": 8.738, "c": 4.22}, "sites": [["Au", "8h", 0.3334, 0.3334, 0], ["Au", "8i", 0.3335, 0, 0], ["In", "2a", 0, 0, 0]], "relaxed_in": "r²SCAN", "starting_structure": "a calculated one from the Alexandria database"}, "values": {"unscreened_plasma_energy_of_free_electrons_eV": 7.88, "least_unscreened_plasma_energy_over_polarisations_eV": 7.73, "polarisation_of_plasmon_and_onset": "none, as they are those of the mean ε", "lowest_plasmon_eV": null, "interband_onset_eV": null, "reflectance_percent": {"450 nm": 48, "550 nm": 61, "633 nm": 86, "650 nm": 88}, "permittivity_at_633_nm": {"ε1": -12, "ε2": 3.6}, "interband_ε2": {"0.5 eV": 69, "0.75 eV": 21, "1 eV": 8.6, "1.25 eV": 5.1, "1.5 eV": 3.6, "2 eV": 2.9, "3 eV": 7.7, "5 eV": 4.7}, "plasmonic_quality_−ε1/ε2_at_633_nm": 3.4, "colour_CIELAB": {"L*": 84, "a*": 11, "b*": 16, "C*": 20}, "sunlight_absorbed_by_an_opaque_piece_percent": 20, "daylight_through_a_10_nm_film_percent": 51, "width_of_hyperbolic_range_eV": 0.0, "absorption_of_a_small_sphere_in_water_um2_per_um3": {"400 to 700 nm": 30, "700 to 1350 nm": 1.1}, "mean_interband_ε2_from_800_to_2500_nm": 16}, "ground_state": {"method": "r²SCAN", "program": "dft", "energy_above_hull_meV_per_atom": 3, "magnetic_order": "none"}, "notes_on_the_results": {"notes": ["The free electrons' plasma energy is 7.88 eV (7.7 across c and 8.2 along c). The mean ε₁ first rises through zero at 4.81 eV, but with an ε₂ of 4.6 that is too damped to count as a plasmon. With such a loss a zero counts only if its width is under a fifth of its energy, and this one's width is 3.79 eV. The mean ε has no plasmon up to 23 eV.", "Up to 8 eV, the mean ε₂ of the transitions between bands has a local peak of 7.9 at 3.2 eV. It is already over 1 at 0.3 eV, the lowest energy that is looked at, so no onset is given.", "At 633 nm, depending on the polarisation, it reflects 85% across c and 88% along c, a contrast of 3 points.", "The absorption of a small sphere of it in water has no strong, clear peak between 0.5 and 5 eV, but rises to 69 μm² per μm³ by 5 eV. The sphere's plasmon needs ε₁ near −3.5 and a small ε₂.", "From 4.70 eV to 4.86 eV, ε₁ is negative for one polarisation and positive for another. But to count as hyperbolic it has to be larger in size than ε₂ in both, and no such range is 0.05 eV wide. Within that stretch it comes nearest at 4.78 eV, where ε is −0.19 + 4.6i across c and 0.17 + 4.6i along c.", "The remaining notes are on the crystal's structure and ground state.", "The crystal's relaxation began in space group C2/m with 9 atoms in the primitive cell, and ended within 0.03 Å of the higher symmetry of space group I4/mmm."]}, "run_times": {"this_property": ["r²SCAN single point with independent-particle optics (9 atoms, 360 k-points, 134 bands, k·p interpolation between the k-points): 4.1 min on 4 vCPUs (AMD EPYC)."]}}